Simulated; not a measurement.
{"formula": "LiAgCu2Br4", "space_group": "I-42m", "property": "relaxed structure and formation energy", "method": {"name": "r²SCAN+rVV10", "program": "dft"}, "notes": ["A learned potential took the relaxation's first steps, and DFT finished it. No distortion of lower symmetry was looked for, except any that an order of spins or orbitals brings, so the crystal may be unstable against one.", "The hull is built from a list of measured and predicted phases of these elements, in the same method. Most of those were relaxed by a learned potential and then loosely by DFT, which in a few left the potential's cell as it was.", "In our tests the cohesive energies of 22 transition metals missed by 0.4 eV per atom on average, and a compound carries its elements' errors in proportion.", "The formation energy is relative to bcc Li, fcc Ag, fcc Cu and solid Br₂.", "Our list of phases has no other structure of this formula, so none was compared.", "r²SCAN binds monovalent Cu in halides too weakly against divalent Cu and the metal, by 0.3 to 0.5 eV for each Cu atom in our tests against measurement. So it makes the real CuCl, CuBr and CuI unstable, and halides with less Cu too stable.", "r²SCAN+rVV10 puts Cu's and Ag's filled d levels too high, so such a compound's gap is typically 1 to 2 eV too narrow, and can close."], "values": {"formation_energy_eV_per_atom": -0.664, "energy_above_hull_meV_per_atom": 57, "cohesive_energy_eV_per_atom": 3.04, "band_gap_eV": 1.39, "gap_is_direct": true, "least_direct_gap_eV": 1.39, "density_g_per_cm3": 4.79, "volume_Å3_per_atom": 24.34, "magnetic_order": "none", "dimensions_of_bonding": 3, "is_polar": false, "nearest_neighbours_Å": {"Cu–Br": 2.44, "Li–Br": 2.49, "Ag–Br": 2.67}, "neighbours": {"Li": "4 Br at 2.49 Å [LiBr₄ tetrahedron, angles 101 to 114°]", "Ag": "4 Br at 2.67 Å [AgBr₄ tetrahedron]", "Cu": "4 Br at 2.44 Å [CuBr₄ tetrahedron]", "Br": "2 Cu at 2.44 Å, 1 Li at 2.49 Å and 1 Ag at 2.67 Å"}, "lowest_mixture_of_other_formulas": [{"formula": "Cu3Br4", "space_group": "P-43m", "share_of_atoms": 0.438, "formation_energy_eV_per_atom": -0.405, "structure_is_from": "OQMD"}, {"formula": "AgBr", "space_group": "Fm-3m", "share_of_atoms": 0.25, "formation_energy_eV_per_atom": -0.436, "structure_is_from": "the Materials Project"}, {"formula": "LiBr", "space_group": "Fm-3m", "share_of_atoms": 0.25, "formation_energy_eV_per_atom": -1.736, "structure_is_from": "the Materials Project"}, {"formula": "Cu", "share_of_atoms": 0.062}], "energy_above_that_mixture_meV_per_atom": 57}, "structure": {"cell": {"a": 5.769, "c": 11.7}, "sites": [["Li", "2a", 0, 0, 0], ["Ag", "2b", 0, 0, 0.5], ["Cu", "4d", 0, 0.5, 0.25], ["Br", "8i", 0.2359, 0.2359, 0.1353]], "relaxed_in": "r²SCAN+rVV10", "before_relaxation": {"source": "a calculated one from the Alexandria database", "space_group": "I-42m", "cell": {"a": 5.873, "c": 11.945}, "sites": [["Li", "2a", 0, 0, 0], ["Ag", "2b", 0, 0, 0.5], ["Cu", "4d", 0, 0.5, 0.25], ["Br", "8i", 0.2377, 0.2377, 0.136]]}}, "notes_on_the_results": {"notes": ["Through its 4 Br, Li shares corners with 4 Ag and 8 Cu. Through its 4 Br, Ag shares corners with 4 Li and 8 Cu. Through its 4 Br, Cu shares corners with 4 Li, 4 Ag and 4 Cu (Cu–Br–Cu 113°).", "No moments survive from a start with parallel spins.", "The band gap is direct, at Γ."], "on_the_method": {"known_error": "On compounds with a large volume per atom in our tests, it missed measured formation enthalpies by 0.06 eV per atom and volumes by 1.7% on average. Its competing phases and elements may have used any of our builds. Put on one zero, their energies agreed within 0.13 meV per atom in nine of ten, but about one magnetic run in fifty ended in another state."}}, "run_times": {"relaxation_and_ground_state": ["The learned potential PET-MAD, first guess at the structure, which DFT may not use (8 atoms): 10 s on 4 vCPUs (Intel Xeon).", "r²SCAN+rVV10 single point, 2 runs (8 atoms): 12 s (200 k-points) and 24 s (75 k-points, spin-polarised) on 4 vCPUs (Intel Xeon).", "r²SCAN+rVV10 relaxation (8 atoms, 75 k-points, 5 steps): 20 s on 4 vCPUs (Intel Xeon).", "r²SCAN+rVV10 single point with band energies, 2 runs (8 atoms, 75 k-points): 7 s (bands at 3 k-points) and 16 s (bands at 49 k-points) on 4 vCPUs (Intel Xeon).", "Together these used 5.9 vCPU-minutes."]}}